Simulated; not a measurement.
{"formula": "TlCuScSe3", "space_group": "P2_1/m", "property": "Bader charges", "method": {"name": "r²SCAN+rVV10, with Bader's analysis of the density", "program": "our DFT code", "known_error": "In our tests on over 100 crystals, our DFT code's and VASP's mean charges of an element differed by 0.01 e in the median, and by about 0.3 e at most, in perchlorates, where our DFT code's match a calculation with all the electrons."}, "notes": ["Sites are numbered by element in the order of the structure's list, and are given only where an element's atoms differ by 0.05 e or more.", "A Bader charge is not an oxidation state: in a salt it's usually smaller, and in an alloy it also counts how the atoms share the space.", "Our own script averages the atoms' charges, and gives any maximum of the density on a bond between two like atoms of a non-metal or metalloid to those atoms.", "Electrons between the atoms, as in an electride, count as an atom's unless the density has a maximum there.", "The values leave out spin–orbit coupling."], "structure": {"cell": {"a": 8.696, "b": 3.844, "c": 9.274, "beta": 110.35}, "sites": [["Tl", "2e", 0.2084, 0.25, 0.2334], ["Cu", "2e", 0.0804, 0.25, 0.593], ["Sc", "2e", 0.6752, 0.25, 0.1486], ["Se", "2e", 0.1134, 0.25, 0.8635], ["Se", "2e", 0.5381, 0.25, 0.8407], ["Se", "2e", 0.7837, 0.25, 0.4652]], "relaxed_in": "r²SCAN+rVV10", "starting_structure": "a calculated one from the Alexandria database"}, "values": {"mean_charges_e": {"Tl": 0.63, "Cu": 0.4, "Sc": 1.77, "Se": -0.93}, "charges_of_unlike_sites_e": {"Se1": -0.99, "Se2": -1.1, "Se3": -0.71}, "mean_basin_volumes_Å3": {"Tl": 28.7, "Cu": 13.0, "Sc": 10.6, "Se": 30.5}}, "ground_state": {"method": "r²SCAN+rVV10", "program": "our DFT code", "energy_above_hull_meV_per_atom": 33, "magnetic_order": "none"}, "run_times": {"this_property": ["Our DFT code, r²SCAN+rVV10 single point with Bader charges (12 atoms, 320 k-points): 12 s on 16 vCPUs (AMD EPYC)."]}}